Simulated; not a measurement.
{"formula": "BaSr2(BO3)2", "space_group": "C2/m", "property": "relaxed structure and formation energy", "method": {"name": "r²SCAN", "program": "dft", "known_error": "On oxides and halides in our tests, it missed measured formation enthalpies by 0.07 eV per atom and volumes by 1% on average. Its competing phases and elements may have used any of our builds. Put on one zero, their energies agreed within 0.13 meV per atom in nine of ten, but about one magnetic run in fifty ended in another state."}, "notes": ["The hull is built from a list of measured and predicted phases of these elements, in the same method. Most of those were relaxed by a learned potential and then loosely by DFT, which in a few left the potential's cell as it was.", "A label such as O1 counts that element's sites, in the structure's order.", "The formation energy is relative to bcc Ba, fcc Sr (ferromagnetic in r²SCAN, unlike the real metal; the moments lower that metal by about 8 meV per Sr atom), α-rhombohedral B and O₂ molecules.", "Our list of phases has no other structure of this formula, so none was compared.", "The gap in r²SCAN is typically 20 to 30% too narrow, by our tests."], "structure": {"cell": {"a": 9.292, "b": 5.22, "c": 7.217, "beta": 114.18}, "sites": [["Ba", "2a", 0, 0, 0], ["Sr", "4i", 0.1904, 0, 0.6456], ["B", "4i", 0.4721, 0, 0.2817], ["O", "4i", 0.3121, 0, 0.1719], ["O", "8j", 0.057, 0.2728, 0.3331]], "relaxed_in": "r²SCAN", "before_relaxation": {"source": "a calculated one from the Open Quantum Materials Database", "space_group": "C2/m", "cell": {"a": 9.462, "b": 5.393, "c": 6.765, "beta": 117.75}, "sites": [["Ba", "2a", 0, 0, 0], ["Sr", "4i", 0.1987, 0, 0.6725], ["B", "4i", 0.4753, 0, 0.2725], ["O", "4i", 0.3148, 0, 0.1233], ["O", "8j", 0.0623, 0.2795, 0.3415]]}}, "values": {"formation_energy_eV_per_atom": -2.991, "energy_above_hull_meV_per_atom": 84, "cohesive_energy_eV_per_atom": 6.18, "band_gap_eV": 3.59, "gap_is_direct": true, "least_direct_gap_eV": 3.59, "density_g_per_cm3": 4.47, "volume_Å3_per_atom": 14.52, "magnetic_order": "none", "dimensions_of_bonding": 3, "is_polar": false, "nearest_neighbours_Å": {"B–O": 1.37, "Sr–O": 2.52, "Ba–O": 2.65}, "neighbours": {"Ba": "6 O at 2.65 Å", "Sr": "9 O (8 at 2.52 to 2.93 and 1 at 3.49 Å) and 1 Sr at 3.29 Å [1 more O at 4.02 Å]", "B": "3 O (1 at 1.37 and 2 at 1.39 Å)", "O1": "1 B at 1.37 Å, 1 Ba at 2.65 Å and 3 Sr (2 at 2.93 and 1 at 3.49 Å)", "O2": "1 B at 1.39 Å, 3 Sr (1 at 2.52, 1 at 2.58 and 1 at 2.76 Å) and 1 Ba at 2.65 Å"}, "shortest_distances_of_other_pairs_Å": {"Sr–B": 2.96, "Ba–Sr": 3.66}, "lowest_mixture_of_other_formulas": [{"formula": "Sr3(BO3)2", "space_group": "R-3c", "share_of_atoms": 0.5, "formation_energy_eV_per_atom": -3.097, "structure_is_from": "the Materials Project"}, {"formula": "Ba2Sr(BO3)2", "space_group": "C2/m", "share_of_atoms": 0.5, "formation_energy_eV_per_atom": -3.052, "structure_is_from": "OQMD"}], "energy_above_that_mixture_meV_per_atom": 84}, "notes_on_the_results": {"notes": ["DFT reaches this structure both by itself and after a learned potential has taken the relaxation's first steps. No distortion of lower symmetry was looked for, except any that an order of spins or orbitals brings, so the crystal may be unstable against one.", "Through its 6 O, Ba shares faces with 2 Sr, edges with 6 Sr, and corners with 6 B. Through its 9 O, Sr shares faces with 1 Ba and 1 Sr, edges with 3 Ba, 4 Sr and 3 B, and corners with 6 Sr and 3 B. Through its 3 O, B shares edges with 3 Sr, and corners with 3 Ba and 3 Sr.", "No moments survive from a start with parallel spins.", "The band gap is direct, at Γ."]}, "run_times": {"relaxation_and_ground_state": ["The learned potential PET-MAD, first guess at the structure, which DFT may not use (11 atoms): 12 s on 4 vCPUs (AMD EPYC).", "r²SCAN single point, 3 runs (11 atoms): from 13 s (60 k-points, spin-polarised) to 13 s (240 k-points) on 4 vCPUs (AMD EPYC), summing to 39 s.", "r²SCAN relaxation, 3 runs (11 atoms): from 8 s (45 k-points, 2 steps) to 14 s (60 k-points, 7 steps) on 4 vCPUs (AMD EPYC), summing to 34 s.", "r²SCAN single point with band energies, 2 runs (11 atoms, 60 k-points): 7 s (bands at 5 k-points) and 17 s (bands at 113 k-points) on 4 vCPUs (AMD EPYC).", "Together these used 7.3 vCPU-minutes."]}}